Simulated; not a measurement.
{"formula": "Sr3CoO5", "space_group": "I4/mcm", "property": "magnetocrystalline anisotropy and orbital moments", "method": {"name": "r²SCAN with spin–orbit coupling, in the projected form, by second variation", "program": "dft", "known_error": "On insulators with first-row d³ or high-spin d⁵ ions in our tests, it missed the measured anisotropy by up to 0.35 meV per magnetic atom. On eight of those in the DFT code, second variation missed by up to 0.13 meV, which was half of that crystal's measured value, and gave the wrong sign for one with a tiny anisotropy. r²SCAN has no unique form for spins that can tilt. On 60 random magnets with small cells, in the DFT code but with older PAW data and coarser k-meshes, the spin–orbit part in its multicollinear form, which we trust less, differed from the projected form's by a median of 21%, and had the other sign for 6. In the projected form, second variation came within 10% of self-consistent runs for 56 of the 58 of those that had both."}, "notes": ["None of the insulators with first-row d³ or high-spin d⁵ ions that we set against measurement had a measured anisotropy over 0.3 meV per magnetic atom. Where the calculated one was larger, PBE and r²SCAN have differed by as much as a factor of two or three.", "The anisotropy is for 0 K, and includes the dipolar energy. We haven't tested the orbital moments against measurements.", "An element's sites are numbered as they come in the structure.", "The remaining notes are on the crystal's structure and ground state.", "In our tests on oxides, the gap in r²SCAN with a U missed measured ones by 0.5 eV on average, and was about as often too wide as too narrow.", "r²SCAN+U can choose the wrong magnetic order, or give one to a crystal that really has none."], "caution": "Some of these results are doubtful; see the notes after them.", "structure": {"cell": {"a": 6.858, "c": 11.219}, "sites": [["Sr", "4a", 0, 0, 0.25], ["Sr", "8h", 0.1745, 0.6745, 0], ["Co", "4b", 0, 0.5, 0.25], ["O", "4c", 0, 0, 0], ["O", "16l", 0.1441, 0.6441, 0.3486]], "relaxed_in": "r²SCAN+U (U = 2.3 eV on Co)", "starting_structure": "a guess, made by putting other elements into a known structure and scaling its cell"}, "values": {"anisotropy_constant_MJ_per_m3": 0.32, "anisotropy_energy_meV_per_magnetic_atom": 0.26, "easy_axis": "c", "direction_is_clear_of_the_known_error": false, "orbital_moments_μB": {"spins along c": {"Co": 0.042, "O2": 0.002}, "spins along a": {"Co": 0.037, "O2": 0.003}}}, "ground_state": {"method": "r²SCAN+U", "program": "dft", "energy_above_hull_meV_per_atom": 19, "magnetic_order": "antiferromagnetic"}, "notes_on_the_results": {"notes": ["In the calculated order, spins are parallel out to 4.85 Å, and opposed in all of the Co–Co pairs at 5.61 Å and in none at 6.86 Å. The real crystal's pattern can be another.", "Spin–orbit coupling is added to the collinear state by second variation. In r²SCAN the spin moments within atomic spheres are Co ±2.91, O2 ±0.37 μB. This calculation leaves out the U, so its moments and gap differ from the ground state's. The magnetic atoms are taken to be those of Co. Without spin–orbit coupling, and on a rough k-mesh, the gap is about 0.8 eV.", "The easy axis comes out as c. Spins at right angles to it, along a, cost 0.264 meV per magnetic atom more, so K = 0.320 MJ/m³. In our tests on insulators semilocal functionals have missed by as much as this K, so which direction is easiest is in some doubt.", "In meV per magnetic atom, the energy along a less that along c is made of +0.323 from spin–orbit coupling in second variation and −0.060 from the dipolar fields between the atoms (without a sample's shape). Half the change in each element's spin–orbit energy is Sr +0.046, Co +0.299, O −0.023. That splits what two elements cause together equally between them, and would add up to the first part if second order were exact.", "Orbital moments are means over a site's atoms, projected on orthogonalised (Löwdin) atomic orbitals, in second variation, and positive where parallel to the atom's spin.", "The dipolar part is summed over the spin density of the run without spin–orbit coupling. It leaves out each atom's field on itself, taking an atom to be all the points that lie nearest to it. With touching spheres as the atoms, it would be −0.064 meV per magnetic atom, in place of −0.060.", "In its projected form, r²SCAN sees the spin density only along the direction that is being tested, so a tilt of the spins away from that direction has no exchange field.", "The finest k-mesh has 256 points, with a smearing of 0.05 eV. The directions are compared by their free energies at that smearing. The PAW data and the cutoff, of 594 eV, are the defaults of the DFT code."]}, "run_times": {"this_property": ["r²SCAN single point (36 atoms, 32 k-points, spin-polarised): 22 s on 8 vCPUs (Intel Xeon).", "NumPy and SciPy, dipolar sum over the spin density: 21 s on 8 vCPUs (Intel Xeon).", "r²SCAN single point with force-theorem magnetic anisotropy, continued from the converged state, 2 runs (36 atoms, 32 k-points, spin-polarised): 98 s and 4.3 min (256-point k-mesh for the non-self-consistent bands) on 8 vCPUs (Intel Xeon).", "Together these used 53 vCPU-minutes."]}}